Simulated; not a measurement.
{"formula": "RbHo2Cu3S5", "space_group": "Cmcm", "property": "lattice thermal conductivity", "of": {"temperature_K": 300}, "method": {"name": "the phonons' Boltzmann equation with three-phonon, four-phonon and isotope scattering, and wave-like tunnelling between branches, on forces from r²SCAN", "program": "Our DFT code, phono3py 4.13 and FourPhonon 1.3, with our own scripts for the force constants", "known_error": "In our tests near 300 K, some in PBEsol, crystals that were too anharmonic for this method or had imaginary modes came out at 0.3 to 4 times the measured value."}, "notes": ["An element's sites are numbered in the order in which the structure lists them.", "Wavevectors q are in the reciprocal axes of the conventional cell.", "Our tests of these vibrations against measurement had no crystal with a partly filled 4f shell in the core.", "The remaining notes are on the crystal's structure and ground state.", "Ho is calculated as trivalent, with its 4f electrons held in the core, so their moment and levels are left out. Its PAW file is pslibrary's, regenerated with an added f projector that was set by agreement with VASP.", "r²SCAN puts Cu's and Ag's filled d levels too high, so such a compound's gap is typically 0.6 to 1.1 eV too narrow, and can close."], "caution": "Some of these results are doubtful; see the notes after them.", "values": {"conductivity_W_per_m_K": null}, "structure": {"cell": {"a": 3.922, "b": 13.843, "c": 16.447}, "sites": [["Rb", "4c", 0, 0.0653, 0.25], ["Ho", "8f", 0, 0.1928, 0.5932], ["Cu", "4c", 0, 0.3459, 0.25], ["Cu", "8f", 0, 0.4174, 0.5368], ["S", "4c", 0, 0.7624, 0.25], ["S", "8f", 0, 0.167, 0.0688], ["S", "8f", 0, 0.4382, 0.1136]], "relaxed_in": "r²SCAN", "starting_structure": "a measured one from the Crystallography Open Database"}, "ground_state": {"method": "r²SCAN", "program": "our DFT code", "energy_above_hull_meV_per_atom": 0, "magnetic_order_without_4f_moments": "none"}, "notes_on_the_results": {"notes": ["The conductivity isn't settled, since at 300 K the calculated widths of its phonons are on average 17.6% of their frequencies, counting none as over 100%, and we trust this perturbation theory only up to 8%. Without four-phonon scattering, whose calculated rates are unsure once they are so high, the mean width would be 11.3%. The fitted force constants give no imaginary phonon.", "The solution itself came to 0.46 W/(m K), as a mean over directions. That and the figures below may be far off, and count as no values. In our tests, crystals that were too anharmonic mostly came out at 0.4 to 0.9 times their measured conductivities, but CuI at 4 times. The force constants were fitted to the forces in 64 randomly displaced supercells, with Born charges found by perturbation theory in our DFT code with r²SCAN.", "By direction, the solution came to 0.57 W/(m K) along a, 0.38 along b and 0.44 along c. These values by direction aren't settled, since the mesh of phonons is too coarse for them.", "The heat capacity is 1.91 MJ/(m³ K). In displacements as large as classical thermal motion's, the cubic forces are 21% of the harmonic ones. The strongest bonds set that figure, which says little of a loosely held atom. Over all the modes, most of which carry little heat, the phonons' widths are on average 17.6% of their frequencies, and would be 11.3% without four-phonon scattering. Four-phonon collisions make 31% of the scattering of those that carry the heat.", "Half of the heat is carried by phonons below 42 cm⁻¹, and nine tenths below 196, in a spectrum that reaches 349 and whose widest gap runs from 137 to 173. Half is carried by free paths of over 3.6 nm, in modes that hold 0.31% of the heat capacity. Half is carried by phonons that are faster than 2.1 km/s, and half by those that live longer than 2.4 ps. These medians follow whichever modes still carry the heat, so more scattering can raise them.", "By frequency, in steps of 50 cm⁻¹ from zero, the shares of the heat are 56, 21, 12, 0, 4 and 5%, with 1% above 300. By branch, counted from the lowest at each wavevector, the first 6 carry 8, 34, 6, 6, 8 and 1%, and the other 60 together 37%.", "These are the 8 modes with the largest shares of the heat on this mesh of 270 wavevectors, each with its number of equivalent wavevectors, its frequency, speed and lifetime, and their joint share: branch 2 at q = (0, 0, 1/3), ×2, 15 cm⁻¹, 2.2 km/s, 58 ps, 15.3%; branch 2 at q = (0, 1/3, 0), ×2, 20 cm⁻¹, 2.3 km/s, 36 ps, 11.5%; branch 1 at q = (1/15, 0, 0), ×2, 13 cm⁻¹, 2.4 km/s, 22 ps, 4.6%; branch 5 at q = (1/15, 0, 1/3), ×4, 36 cm⁻¹, 3.8 km/s, 2.6 ps, 3.3%; branch 2 at q = (1/15, 1/3, 0), ×4, 24 cm⁻¹, 2.4 km/s, 5.6 ps, 2.9%; branch 2 at q = (1/15, 0, 0), ×2, 15 cm⁻¹, 2.6 km/s, 9.8 ps, 2.5%; branch 5 at q = (2/15, 0, 0), ×2, 52 cm⁻¹, 3.9 km/s, 4.4 ps, 2.2%; branch 4 at q = (1/5, 0, 0), ×2, 43 cm⁻¹, 2.3 km/s, 7.8 ps, 1.2%. The modes nearest Γ also stand for the longer waves that the mesh misses, so their shares, and those of the lowest frequencies, depend on the mesh. The four-phonon rates are sampled at random, so the lifetime and share of a mode that is scattered mostly that way can be far off.", "It would be 79% higher without four-phonon scattering, the same with one isotope of each element, and the same by relaxation times, which treat every collision as resisting the flow. The rise without four-phonon scattering is more than those collisions' share suggests, partly since it rests on modes with little other scattering, which are sampled coarsely. Tunnelling between modes gives 45% of it, or 0.21 W/(m K), which is left out of the shares of the heat above. Our own correction for the longest sound waves, which phono3py's mesh samples poorly, gives 10% of the conductivity. In grains of 100 nm, whose walls scatter every phonon, it is 0.41 W/(m K), or 89% as much. That includes 0.21 W/(m K) of tunnelling, which was calculated again with the walls' scattering added to the modes' widths. Of the heat in those grains, tunnelling aside, half is carried below 54 cm⁻¹ and nine tenths below 229, and the lowest three branches carry 36%. Tunnelling isn't calculated again for the mean values without four-phonon scattering and with one isotope of each element, but is held at 0.21 W/(m K).", "By the fitted force constants, the lowest optical mode at Γ is 25 cm⁻¹, with 53% of its kinetic energy on Cu (39% on Cu1 and 14% on Cu2), 32% on Ho and 13% on S; and the lowest mode of the waves that double the cell, at q = (0, 0, 1/2), is 21 cm⁻¹, moving the atoms mostly along b, with 43% of its kinetic energy on Ho, 29% on Cu (18% on Cu2 and 11% on Cu1) and 19% on S. Under 40 cm⁻¹ the fit can be off by tens of cm⁻¹, and can hide a weak instability. A mode can be low because its atoms are heavy, so these shares needn't show which atom is held most loosely.", "At 300 K its phonons are strongly damped. Heat then also shifts their frequencies, which is left out, and can change the value by a third or more. The 4f levels of Ho, which scatter phonons and hold heat in a real crystal, are left out.", "A separate calculation of its harmonic spectrum, by frozen waves, found no imaginary mode at its own wavevectors."]}, "run_times": {"this_property": ["Drawing of randomly displaced supercells: 3 s on 4 vCPUs (Intel Xeon).", "Our DFT code, r²SCAN single point, 68 runs: from 12 s (66 atoms, 5 k-points) to 99 s (110 atoms, 12 k-points) on 16 vCPUs (AMD EPYC), summing to 33 min.", "Our DFT code, r²SCAN DFPT permittivity and Born charges with their ground state (22 atoms, 48 k-points, 384-point k-mesh for the field's response in a reduced basis): 11 min on 16 vCPUs (AMD EPYC).", "phono3py and FourPhonon, phonon Boltzmann transport with three-phonon scattering and randomly sampled four-phonon processes, after a fit of force constants to given forces (22 atoms, 270 three-phonon q-points): 4.0 min on 16 vCPUs (AMD EPYC).", "Together these used 13 vCPU-hours."]}}